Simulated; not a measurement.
{"formula": "Ca2Au3Sn5", "space_group": "Cmc2_1", "property": "plasma frequency and Fermi velocity", "method": {"name": "r²SCAN", "program": "The DFT code and BoltzTraP2 26.3.1", "known_error": "In our tests on 28 metals, its plasma frequencies missed the measured ones by 13% in the median and were mostly too high, most of all in the magnets Fe and FeSn, at 1.7 and 2.6 times the measured."}, "notes": ["BoltzTraP2 interpolated the bands from 1437 irreducible k-points. The sums over the Fermi surface are at 300 K, without spin–orbit coupling. The plasma frequency is Drude's, unscreened. All electrons are taken to have one mean free path λ, which isn't calculated. Correlations that make electrons heavier are left out.", "The remaining notes are on the crystal's structure and ground state.", "r²SCAN puts grey tin, the reference for Sn, about 0.1 eV per atom too far below white tin, the metal (against the real difference in Mehl et al., arXiv:2010.07168). So a metal's formation energy can be about 0.1 eV too high for each Sn atom, as our fit to measured intermetallics also finds, with a wide scatter. That changes its energy above the hull only where elemental Sn is a competing phase."], "structure": {"cell": {"a": 4.53, "b": 27.44, "c": 7.802}, "sites": [["Ca", "4a", 0, 0.023, 0], ["Ca", "4a", 0, 0.3267, 0.0304], ["Au", "4a", 0, 0.1057, 0.7347], ["Au", "4a", 0, 0.2704, 0.5285], ["Au", "4a", 0, 0.4532, 0.7866], ["Sn", "4a", 0, 0.0985, 0.3678], ["Sn", "4a", 0, 0.206, 0.2354], ["Sn", "4a", 0, 0.2049, 0.8193], ["Sn", "4a", 0, 0.3808, 0.4951], ["Sn", "4a", 0, 0.4517, 0.1658]], "relaxed_in": "r²SCAN", "starting_structure": "a calculated one from the Alexandria database"}, "values": {"plasma_frequency_eV": 2.96, "rms_fermi_velocity_1e5_m_per_s": 4.84, "resistivity_times_mean_free_path_1e-16_ohm_m2": 29.0, "lowest_plasma_frequency_eV": 2.21, "highest_plasma_frequency_eV": 3.36, "resistivity_times_mean_free_path_along_best_axis_1e-16_ohm_m2": 23.2, "resistivity_times_mean_free_path_along_worst_axis_1e-16_ohm_m2": 51.5}, "ground_state": {"method": "r²SCAN", "program": "dft", "energy_above_hull_meV_per_atom": 68, "magnetic_order": "none"}, "notes_on_the_results": {"notes": ["The plasma frequency is 3.36 eV along a, 3.20 along c and 2.21 along b, with a root mean square of 2.96. On their own k-mesh, these sums have 0.35 states per eV and atom at the Fermi level.", "The resistivity times λ is 23.2 × 10⁻¹⁶ Ω m² along a, 24.5 along c and 51.5 along b, with a harmonic mean of 29.0."]}, "run_times": {"this_property": ["r²SCAN single point with band energies, 10 runs (20 atoms, 135 k-points): from 34 s (bands at 40 k-points) to 5.0 min (bands at 600 k-points) on 16 vCPUs, summing to 30 min.", "BoltzTraP2, band interpolation and Boltzmann transport, 5 runs (20 atoms, 11 bands): from 2 s (40 irreducible k-points) to 12 s (1,437 irreducible k-points) on 4 vCPUs (Intel Xeon), summing to 26 s.", "Together these used 7.9 vCPU-hours."]}}